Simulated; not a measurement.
{"formula": "Ca3Ti2Si4O14", "space_group": "C2/c", "property": "effective masses", "method": {"name": "r²SCAN+U without spin–orbit coupling or phonons, as the bare bands' conductivity masses, averaged over each edge's carriers at 300 K", "program": "The DFT code and BoltzTraP2 26.3.1"}, "notes": ["A carrier's mass is the harmonic mean over directions.", "The distance to the next band is the least at one k-point, among the states within 0.1 eV of the edge.", "A density-of-states mass is that of one band with both spins which would hold as many carriers.", "The moments are held in their order, which a real crystal may have lost at 300 K. Another order, even of nearly the same energy, can halve or double a heavy mass.", "Values are capped at 50 mₑ. A heavier mass is only rough, and the interpolation's noise can make it far too light.", "These masses can depend strongly on the U, and with the same U two codes differed by a quarter in one of our tests. Real carriers in such a crystal may hop as small polarons, which are left out.", "The remaining notes are on the crystal's structure and ground state.", "r²SCAN+U can choose the wrong magnetic order, or give one to a crystal that really has none.", "A U can give moments to a compound with one d electron that really has none, as it does the metal SrVO₃, and VO₂, whose ions really pair."], "caution": "Some of these results are doubtful; see the notes after them.", "structure": {"cell": {"a": 17.005, "b": 7.718, "c": 10.076, "beta": 123.73}, "sites": [["Ca", "4e", 0, 0.3379, 0.25], ["Ca", "8f", 0.2001, 0.0359, 0.4636], ["Ti", "4a", 0, 0, 0], ["Ti", "4e", 0, 0.7902, 0.25], ["Si", "8f", 0.1275, 0.3478, 0.6459], ["Si", "8f", 0.1769, 0.288, 0.1526], ["O", "8f", 0.0531, 0.4127, 0.6856], ["O", "8f", 0.0709, 0.0269, 0.726], ["O", "8f", 0.0886, 0.2089, 0.5025], ["O", "8f", 0.0996, 0.1705, 0.0045], ["O", "8f", 0.1687, 0.49, 0.091], ["O", "8f", 0.1823, 0.2868, 0.3158], ["O", "8f", 0.2223, 0.282, 0.8187]], "relaxed_in": "r²SCAN+U (U = 1.4 eV on Ti)", "starting_structure": "a calculated one from the Materials Project"}, "values": {"electron_mass_mₑ": 5.4, "electron_masses_by_direction_mₑ": {"along c": 2.0, "along b": 21, "normal to the bc plane": "over 50"}, "electron_density_of_states_mass_mₑ": 4.6, "effective_density_of_conduction_states_at_300_K_per_cm3": 2.5e+20, "conduction_bottom_at": "Γ", "distance_to_the_next_conduction_band_of_its_spin_eV": 0.12, "distance_to_the_conduction_bottom_of_the_other_spin_eV": 0.59, "hole_mass_mₑ": 6.5, "hole_masses_by_direction_mₑ": {"along c": 2.2, "along b": "over 50", "normal to the bc plane": "over 50"}, "hole_density_of_states_mass_mₑ": 6.1, "effective_density_of_valence_states_at_300_K_per_cm3": 3.8e+20, "valence_top_at": "Γ", "distance_to_the_next_valence_band_of_its_spin_eV": 0.08, "distance_to_the_valence_top_of_the_other_spin_eV": 2.76}, "ground_state": {"method": "r²SCAN+U", "program": "dft", "energy_above_hull_meV_per_atom": 54, "magnetic_order": "ferromagnetic", "kind_of_order_is_decided_in_this_method": false}, "notes_on_the_results": {"notes": ["Electrons, whose edge lies at Γ: 1.96 mₑ along c, 21.2 along b and 280 normal to the bc plane, with a harmonic mean of 5.35. Their density-of-states mass, that of one band with both spins which would hold as many carriers as all their valleys do, is 4.58 mₑ. At the edge's own wavevector, the next band of its spin lies 0.27 eV higher. Among the states within 0.1 eV of the edge, that vertical distance falls to about 0.12 eV. The other spin's edge lies about 0.59 eV higher.", "Holes, whose edge lies at Γ: 2.23 mₑ along c, 150 along b and 260 normal to the bc plane, with a harmonic mean of 6.54. Their density-of-states mass, that of one band with both spins which would hold as many carriers as all their valleys do, is 6.14 mₑ. At the edge's own wavevector, the next band of its spin lies 0.22 eV lower. Among the states within 0.1 eV of the edge, that vertical distance falls to about 0.08 eV. The other spin's edge lies about 2.76 eV lower.", "The remaining notes are on the crystal's structure and ground state.", "The magnetic order is undecided, since the lowest states are too close to rank with confidence."], "on_the_method": {"known_error": "We have no test on magnets or on bands as narrow as its electrons' and holes', whose masses depend strongly on the functional and the U, and whose real carriers often hop as small polarons."}}, "run_times": {"this_property": ["r²SCAN+U single point with band energies, 5 runs (46 atoms, 72 k-points, spin-polarised): from 71 s (bands at 32 k-points) to 3.3 min (bands at 320 k-points) on 16 vCPUs (AMD EPYC), summing to 13 min.", "BoltzTraP2, band interpolation and Boltzmann transport (46 atoms, 8 bands, 478 irreducible k-points): 5 s on 4 vCPUs (Intel Xeon).", "Together these used 3.5 vCPU-hours."]}}